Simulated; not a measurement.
{"material": "ErS on Ga₂AsSb(001)", "family": "metallic compounds on III–V and II–VI semiconductors", "design": {"semiconductor": "Ga2AsSb", "face": "(001)", "contact": "ErS"}, "name": "ErS on Ga₂AsSb(001)", "semiconductor": "Ga2AsSb", "semiconductor_face": "(001)", "contact": "ErS", "contact_structure": "relaxed from COD 1527342", "contact_space_group": "Fm-3m", "spin": "none, so any magnetic order is left out", "terminating_element": null, "segregated_element": null, "method": "Periodic cells of alternating semiconductor and contact, each with two interfaces and its own orientation of the contact, which takes the strain. The learned potential PET-MAD chose each cell's endings and arrangement. Our DFT code then relaxed all but the semiconductor's middle in r²SCAN (with that build's own PAW datasets, at 510 eV). That build's own runs of the bulk crystals set its energies and levels against tables of the crystals' lattices, energies of formation and HSE06 band edges. A barrier joins r²SCAN's Fermi level to the bulk's HSE06 band edges through the electrostatic potential in that middle, with spin–orbit coupling in the valence edge. It and the interface energy are means of the cell's two interfaces. The interface energy is against the bulk semiconductor and the strained contact, whose strain energy is the learned potential's, at the chemical potentials given, which are in the middle of any range that is left free, and against the pure element for any added atoms. That with no reservoir has each cell at the potentials that favour it least, of those that the two crystals allow with the difference between the two mixed elements held as given. A relaxation has settled once its forces are under 0.12 eV/Å and the next step promises under 0.03 eV, or once they are under 0.35 eV/Å and two steps have gained under 0.03 eV.", "check_against_measurements": {"summary": "This method failed its comparison with measurements on such contacts. Against 47 published barriers of cleanly laid contacts on III–V crystals, nearly all pure metals and two on an antimony-covered face, it was 0.30 eV off (root mean square), and 0.19 eV too low on average. The difference between two contacts on one crystal was 0.22 eV off, which is worse than the 0.17 eV of predicting none, though the difference between two semiconductors under one metal did beat that. These compounds, the ordered alloys and interface energies are unchecked. So these values are this method's, and aren't known to be a real contact's.", "properties": {}}, "notes": ["arsenic's chemical potential is against its layers as r²SCAN relaxed them, which lie much further apart than in grey arsenic", "the 4f electrons of Er are held in the core, as for a trivalent atom", "every interface is clean and at 0 K; the search lets the outer 3 to 4 Å of each crystal mix, which for a reactive metal can take up most or all of the contact, as that may be only 11 Å thick", "the search is short and can miss the lowest arrangement, and the barriers have no image lowering or band bending", "the k-mesh is shifted to leave out the zone's centre, so states at a band's very edge aren't sampled; a negative barrier means that the Fermi level lies in the band, and its size is rough", "VASP supplied the band edges' small steps from the k-mesh to the true extrema, and the spin–orbit shift", "the learned potential was given Y in place of Er", "the two mixed elements' chemical potentials differ as the energies of formation of GaAs and GaSb do, or as nearly as the contact allows", "Ga₂AsSb is an ordered crystal, which stands for the alloy with equal parts", "a parent compound's calculated gap is 0.2 to 0.4 eV too narrow, so this crystal's is probably narrower than the real alloy's"], "caution": "Some of these results are doubtful; see the notes after them.", "electron_barrier_eV": -0.24, "hole_barrier_eV": 0.65, "hse06_band_gap_eV": 0.41, "interface_energy_J_per_m2": -0.11, "interface_energy_with_no_reservoir_J_per_m2": 0.23, "values_are": "means over the cells", "cells_without_a_result": 0, "barrier_standard_error_eV": 0.16, "barrier_standard_error_is": "from the difference between a cell's two interfaces", "chemical_potentials_against_the_elements_eV": {"Ga": -0.2, "As": -0.63, "Sb": -0.2, "Er": -2.18, "S": -2.18}, "cells": [{"contact_face": "(100)", "contact_strains_percent": [-2.9, -2.9], "area_angstrom2": 69.7, "formula": "As20Er24Ga32S25Sb16", "electron_barrier_eV": -0.24, "hole_barrier_eV": 0.65, "interface_energy_J_per_m2": -0.11, "rough_electron_barriers_at_the_semiconductors_upper_and_lower_faces_from_the_field_in_its_middle_eV": [-0.08, -0.4], "k_mesh": [4, 4, 1], "largest_force_eV_per_angstrom": 0.078, "relaxation_settled": true, "thickest_mixed_layer_angstrom": 1.2, "contact_atoms": 49, "contact_atoms_over_3.6_angstrom_from_the_semiconductors": 35, "structure_from_the_learned_potential": {"lattice_angstrom": [[8.351, -0.0, 0.0], [0.0, 8.351, 0.0], [-2.597, -1.948, 41.772]], "species": ["S", "S", "S", "S", "S", "Er", "Er", "Er", "Er", "S", "S", "S", "S", "S", "Er", "Er", "Er", "Er", "As", "As", "As", "As", "Er", "Ga", "Ga", "Ga", "Ga", "Sb", "Sb", "Sb", "Sb", "Ga", "Ga", "Ga", "Ga", "As", "As", "As", "As", "Ga", "Ga", "Ga", "Ga", "Sb", "Sb", "Sb", "Sb", "Ga", "Ga", "Ga", "Ga", "As", "As", "As", "As", "Ga", "Ga", "Ga", "Ga", "Sb", "Sb", "Sb", "Sb", "Ga", "Ga", "Ga", "Ga", "As", "As", "As", "As", "Ga", "Ga", "Ga", "Ga", "Sb", "Sb", "Sb", "Sb", "Ga", "Ga", "Ga", "Ga", "As", "As", "As", "As", "Er", "Er", "Er", "Er", "Er", "S", "S", "S", "S", "S", "Er", "Er", "Er", "S", "S", "Er", "Er", "S", "S", "S", "Er", "Er", "Er", "Er", "Er", "S", "S", "S", "S", "S"], "cartesian_positions_angstrom": [[1.464, 6.526, -19.91], [3.001, 3.213, -19.92], [8.096, 1.622, -19.927], [4.596, 8.177, -19.862], [6.261, 4.876, -19.845], [5.557, 2.318, -19.283], [0.42, 4.139, -19.035], [2.121, 0.694, -19.014], [3.855, 5.72, -18.883], [2.085, 4.547, -17.008], [4.265, 1.571, -16.988], [7.079, 3.05, -16.955], [0.97, 8.216, -16.777], [5.067, 6.413, -16.513], [6.765, 0.326, -16.313], [4.165, 3.92, -15.379], [3.225, 8.114, -15.278], [0.33, 4.016, -14.976], [2.125, 2.07, -13.936], [1.914, 6.126, -13.875], [6.179, 0.089, -13.494], [6.238, 4.206, -13.398], [0.578, 8.332, -12.608], [6.142, 6.241, -12.016], [6.188, 2.181, -11.988], [2.138, 2.92, -11.625], [2.08, 5.382, -11.593], [8.307, 2.072, -10.29], [8.26, 6.276, -10.283], [4.164, 6.273, -10.263], [4.207, 2.098, -10.247], [4.152, 8.357, -8.68], [4.284, 4.188, -8.682], [8.34, 8.35, -8.626], [8.316, 4.171, -8.64], [6.239, 8.353, -7.286], [6.281, 4.177, -7.236], [2.083, 0.006, -7.282], [2.12, 4.185, -7.35], [6.267, 6.277, -5.893], [6.265, 2.08, -5.893], [2.084, 6.249, -5.919], [2.085, 2.117, -5.921], [8.351, 6.264, -4.326], [0.0, 2.088, -4.326], [4.176, 6.264, -4.326], [4.176, 2.088, -4.326], [0.0, 0.0, -2.748], [0.0, 4.176, -2.748], [4.176, -0.0, -2.748], [4.176, 4.176, -2.748], [6.264, 8.351, -1.374], [6.264, 4.176, -1.374], [2.088, -0.0, -1.374], [2.088, 4.176, -1.374], [6.264, 6.264, -0.0], [6.264, 2.088, -0.0], [2.088, 6.264, -0.0], [2.088, 2.088, -0.0], [8.351, 6.264, 1.579], [0.0, 2.088, 1.579], [4.176, 6.264, 1.579], [4.176, 2.088, 1.579], [0.0, 0.0, 3.158], [0.0, 4.176, 3.158], [4.176, -0.0, 3.158], [4.176, 4.176, 3.158], [6.264, 8.351, 4.531], [6.264, 4.176, 4.531], [2.088, -0.0, 4.531], [2.088, 4.176, 4.531], [6.263, 6.264, 5.885], [6.262, 2.088, 5.901], [2.087, 6.265, 5.907], [2.084, 2.088, 5.917], [4.193, 6.299, 7.481], [8.332, 6.217, 7.485], [8.333, 2.043, 7.501], [4.187, 2.118, 7.495], [4.306, 4.243, 9.062], [0.115, 4.151, 9.079], [8.213, 8.268, 9.074], [4.063, 8.364, 9.077], [1.929, 0.017, 10.491], [2.254, 4.155, 10.491], [6.451, 4.143, 10.587], [6.058, 0.022, 10.6], [4.163, 2.163, 11.483], [-0.006, 1.999, 11.47], [2.087, 6.273, 12.527], [6.968, 4.642, 13.383], [5.546, 7.889, 13.408], [3.07, 0.455, 13.492], [1.092, 3.723, 13.443], [6.259, 2.09, 13.54], [8.093, 7.125, 13.555], [4.426, 5.4, 13.556], [2.937, 0.42, 16.202], [1.26, 3.747, 16.132], [6.269, 2.083, 16.307], [7.095, 4.592, 16.268], [5.443, 7.93, 16.269], [7.954, 7.098, 16.315], [4.582, 5.426, 16.31], [2.092, 6.262, 16.354], [3.758, 2.92, 16.376], [0.432, 1.25, 16.302], [3.76, 2.932, 19.199], [0.414, 1.251, 19.095], [5.446, 7.937, 19.099], [2.088, 6.249, 19.185], [7.107, 4.599, 19.138], [7.942, 7.1, 19.122], [4.598, 5.433, 19.122], [1.256, 3.751, 18.99], [6.265, 2.102, 19.131], [2.925, 0.413, 19.158]]}, "structure_relaxed_in_r2scan": {"lattice_angstrom": [[8.351, 0.0, 0.0], [0.0, 8.351, 0.0], [-2.557, -1.883, 41.49]], "species": ["S", "S", "S", "S", "S", "Er", "Er", "Er", "Er", "S", "S", "S", "S", "S", "Er", "Er", "Er", "Er", "As", "As", "As", "As", "Er", "Ga", "Ga", "Ga", "Ga", "Sb", "Sb", "Sb", "Sb", "Ga", "Ga", "Ga", "Ga", "As", "As", "As", "As", "Ga", "Ga", "Ga", "Ga", "Sb", "Sb", "Sb", "Sb", "Ga", "Ga", "Ga", "Ga", "As", "As", "As", "As", "Ga", "Ga", "Ga", "Ga", "Sb", "Sb", "Sb", "Sb", "Ga", "Ga", "Ga", "Ga", "As", "As", "As", "As", "Ga", "Ga", "Ga", "Ga", "Sb", "Sb", "Sb", "Sb", "Ga", "Ga", "Ga", "Ga", "As", "As", "As", "As", "Er", "Er", "Er", "Er", "Er", "S", "S", "S", "S", "S", "Er", "Er", "Er", "S", "S", "Er", "Er", "S", "S", "S", "Er", "Er", "Er", "Er", "Er", "S", "S", "S", "S", "S"], "cartesian_positions_angstrom": [[1.419, 6.456, -19.789], [2.944, 3.155, -19.8], [8.028, 1.538, -19.736], [4.575, 8.115, -19.759], [6.254, 4.824, -19.704], [5.497, 2.277, -19.311], [0.412, 4.068, -18.982], [2.076, 0.613, -19.041], [3.834, 5.671, -18.867], [2.097, 4.508, -16.957], [4.28, 1.517, -16.983], [7.02, 3.069, -16.802], [0.988, 8.267, -16.735], [5.042, 6.407, -16.501], [6.763, 0.314, -16.365], [4.347, 3.86, -15.523], [3.237, 8.097, -15.286], [0.423, 4.0, -14.94], [2.189, 2.067, -13.926], [1.858, 6.198, -13.856], [6.196, 0.098, -13.532], [6.273, 4.224, -13.416], [0.566, 8.384, -12.678], [6.156, 6.274, -12.069], [6.189, 2.182, -12.034], [2.138, 2.938, -11.637], [2.065, 5.415, -11.593], [8.3, 2.1, -10.318], [8.247, 6.296, -10.307], [4.182, 6.292, -10.304], [4.219, 2.108, -10.275], [4.155, 8.364, -8.701], [4.306, 4.204, -8.704], [8.344, 8.37, -8.667], [8.296, 4.193, -8.663], [6.244, 8.363, -7.305], [6.282, 4.183, -7.227], [2.085, 0.013, -7.302], [2.12, 4.194, -7.377], [6.268, 6.292, -5.894], [6.266, 2.074, -5.892], [2.085, 6.252, -5.929], [2.085, 2.124, -5.932], [8.351, 6.264, -4.326], [0.0, 2.088, -4.326], [4.176, 6.264, -4.326], [4.176, 2.088, -4.326], [0.0, 0.0, -2.748], [0.0, 4.176, -2.748], [4.176, 0.0, -2.748], [4.176, 4.176, -2.748], [6.264, 8.351, -1.374], [6.264, 4.176, -1.374], [2.088, 0.0, -1.374], [2.088, 4.176, -1.374], [6.264, 6.264, 0.0], [6.264, 2.088, 0.0], [2.088, 6.264, 0.0], [2.088, 2.088, 0.0], [8.351, 6.264, 1.579], [0.0, 2.088, 1.579], [4.176, 6.264, 1.579], [4.176, 2.088, 1.579], [0.0, 0.0, 3.158], [0.0, 4.176, 3.158], [4.176, 0.0, 3.158], [4.176, 4.176, 3.158], [6.264, 8.351, 4.531], [6.264, 4.176, 4.531], [2.088, 0.0, 4.531], [2.088, 4.176, 4.531], [6.266, 6.264, 5.913], [6.264, 2.088, 5.918], [2.088, 6.264, 5.941], [2.088, 2.087, 5.936], [4.198, 6.31, 7.515], [8.333, 6.208, 7.521], [8.337, 2.046, 7.511], [4.191, 2.129, 7.506], [4.347, 4.241, 9.096], [0.165, 4.133, 9.12], [8.18, 8.279, 9.097], [4.026, 8.388, 9.106], [1.893, 0.04, 10.514], [2.298, 4.152, 10.519], [6.485, 4.129, 10.61], [6.031, 0.024, 10.626], [4.19, 2.151, 11.578], [-0.088, 1.975, 11.578], [2.082, 6.284, 12.52], [6.947, 4.66, 13.456], [5.55, 7.894, 13.516], [3.07, 0.456, 13.497], [1.062, 3.736, 13.439], [6.238, 2.101, 13.56], [8.083, 7.131, 13.502], [4.421, 5.417, 13.516], [2.953, 0.423, 16.179], [1.244, 3.745, 16.097], [6.266, 2.083, 16.296], [7.094, 4.593, 16.232], [5.44, 7.935, 16.254], [7.926, 7.099, 16.254], [4.593, 5.446, 16.259], [2.083, 6.269, 16.26], [3.756, 2.924, 16.33], [0.429, 1.249, 16.239], [3.761, 2.95, 19.096], [0.407, 1.247, 18.984], [5.444, 7.931, 18.999], [2.091, 6.253, 19.047], [7.085, 4.603, 19.0], [7.943, 7.102, 19.09], [4.59, 5.435, 19.054], [1.247, 3.752, 18.943], [6.26, 2.095, 19.129], [2.921, 0.423, 19.125]]}}], "notes_on_the_results": {"notes": ["in cell 1 the two interfaces together are rich in the semiconductor's anions, as the search could choose among a face's endings and add atoms; a real contact with fewer to draw on could have another barrier", "at electron barriers under 0.19 eV the Fermi level is inside r²SCAN's own conduction band, whose electrons may hold the barrier up", "a negative interface energy may mean that the two crystals gain by reacting, or may come from where a free chemical potential was put in its range. The barrier is that of the arrangements found, and another search could give a different one", "the search could add or remove atoms at the chemical potentials given, as if from a reservoir, and the interface energy includes what that gained; had the two crystals been their only source, with pure elements left over or the alloy's proportions shifted, the same cells would give 0.23 J/m², or less if those elements reacted in turn", "along (001) this ordered alloy is a stack of pure planes, and the search tried only three of each face's four endings, so which parent compound's layer meets the contact, and a surplus of up to a plane, may come from that limit or from only a slight preference"]}, "run_times": ["structure search with the learned potential PET-MAD (117 atoms): 433 s on 16 vCPUs (Intel Xeon).", "r²SCAN relaxation of a contact's cell in our DFT code (117 atoms): 132 s on 16 vCPUs (AMD EPYC).", "r²SCAN single point of a contact's cell in our DFT code (117 atoms): 196 s on 32 vCPUs (Intel Xeon).", "r²SCAN single point of the bulk semiconductor in our DFT code (4 atoms): 8 s on 16 vCPUs (Intel Xeon).", "r²SCAN single points of the bulk references in our DFT code, 4 runs (2 to 32 atoms): 3 to 17 s each on 8 vCPUs (AMD EPYC, Intel Xeon).", "r²SCAN single points of the bulk references in our DFT code, 3 runs (2 to 4 atoms): 4 to 5 s each on 16 vCPUs (AMD EPYC, Intel Xeon)."]}